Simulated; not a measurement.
{"compound": "Ir(nbd)(C5H5)", "formula": "C12H13Ir", "g_per_mol": 349.5, "ligands_with_charges_guessed_from_their_bond_lengths": {"nbd": "C1=CC2C=CC1C2, bound by 4 C in the start", "C5H5": "c1cc[cH-]c1, bound by 5 C in the start"}, "crystal": "This packing is hypothetical. The start is the measured structure of Co(nbd)(C5H5) (at 150 K, Hamilton et al., 2016, doi:10.1021/acs.inorgchem.6b01146; COD 4348385), with its Co replaced by Ir. A real crystal of the compound, if there is one, may pack or join in another way, which would probably make it less volatile. Some of its sites were disordered, and only one of each was kept. As it's used here, it's in C2/c and is made of molecules, with 8 C12H13Ir in a primitive cell.", "method": "Plane-wave PAW DFT in VASP 6.6.1, at 520 eV, without spin–orbit coupling. rev-vdW-DF2 relaxed the crystal, with its cell and in its starting symmetry unless a mode at Γ proved clearly unstable, and the free molecule. r²SCAN-D4, r²SCAN+rVV10 and, in all but the dearest crystals, PBE0-D4 are single points on those structures. The compound is taken to stay this crystal and to evaporate whole: melting, other crystal forms, the loss of a ligand and decomposition weren't calculated, so a value doesn't show that it can be sublimed. Each molecule is in a cube that keeps it over 9 Å from its images, with a dipole correction. The crystal's k-mesh is 3×1×1 for its energies, in a primitive cell of 5.8×17.8×18.5 Å, and repeats over at least 10.5 Å for its relaxation. PBE0's exact exchange is cut off at 7 Å in both phases. No larger or smaller molecule was tried in the vapour. Its vibrations weren't calculated, so it has no vapour pressure, and the crystal's stability is untested.", "known_errors": ["In a check against measurements, rev-vdW-DF2 met our marks for enthalpies and temperatures, but missed our mark for changes between like compounds. They're mostly halides, carbonyls, cyclopentadienyls and β-diketonates, with no amide or alkoxide. Some vibrations, single points and gases' shapes were redone after its first scores.", "On 69 measured crystals the enthalpy's mean error was 13% in rev-vdW-DF2, 13% in r²SCAN-D4, 19% in r²SCAN+rVV10 and 11% in PBE0-D4, with biases of +8%, +3%, +17% and +3%. Part of that is the measurements', as two of one compound differ by 13% on average, in the 39 that have several. In rev-vdW-DF2 the change between 92 like pairs was off by 14 kJ/mol (81% of its mean size), with the right sign in 40 of the 53 changes of 10 kJ/mol or more.", "On 29, the kelvins at which a measured pressure is reached were off by 8%, 12%, 8% and 12%, in that order of methods, and the pressures by a mean 1.0, 1.6, 1.0 and 1.7 powers of ten. For the 16 metal-organics, hypothetical packings included, log10 of the calculated pressure over the measured one averaged +1.2, +1.9, +0.1 and +2.4, and 9 M(acac)3's entropies of sublimation were 12 to 20% too high, which r²SCAN+rVV10's high enthalpies offset.", "Hypothetical packings were off by 24% in 25 enthalpies and 15% in 6 temperatures, in rev-vdW-DF2. The worst temperature, ZrBr4's, was off by -44%.", "A second DFT program, our DFT code, repeated 44 early crystals' static energies on the same structures. It differed by a mean 1.5% in r²SCAN+rVV10, but was always lower in rev-vdW-DF2: by 4 to 7% for compounds with carbon, and by up to 18% for halides.", "In small crystals, 680 eV (six tested) or finer grids (five) moved the static energies by 0.6% at most. Another 3 Å on the least vacuum and the mesh's least repeat (eleven) moved them by up to 0.3%, or 2% in SbI3. A larger cell for the vibrations moved six crystals' entropies by up to 1.6%, and their lowest optical modes by up to 7%, but in 39 whose first cell had forces of over 0.04 eV/Å it moved the entropy by up to 6%, and in 17 of those a low mode by 10 to 58%. ", "For a random 30 early molecules of over 35 atoms, a longer search of the gas's shapes, from another seed, gained at most 0.6 kJ/mol (0.3% of the static energy). "], "spin": {"net_unpaired_electrons": "0", "about": "No other spin of the crystal's own molecule was calculated."}, "sublimation": [{"change": "Ir(nbd)(C5H5), crystal → Ir(nbd)(C5H5), gas", "static_energy_kJ_per_mol": {"rev-vdW-DF2": 96.1, "r²SCAN-D4": 89.9, "r²SCAN+rVV10": 101.1, "PBE0-D4": 91.1, "range": "11.2 kJ/mol, 12% of their mean size"}, "enthalpy_at_298_K_kJ_per_mol_guessed_as_2RT_less": {"rev-vdW-DF2": 91.2, "r²SCAN-D4": 84.9, "r²SCAN+rVV10": 96.2, "PBE0-D4": 86.1, "range": "11.3 kJ/mol, 13% of their mean size"}}], "parts_of_the_first_static_energy_kJ_per_mol": {"parting_the_rigid_molecules_in_rev-vdW-DF2": 96.9, "their_relaxing_in_the_gas_in_rev-vdW-DF2": -0.8, "the_D4_term_of_r²SCAN-D4": 59.9, "the_D4_term_of_PBE0-D4": 100.5}, "in_rev-vdW-DF2": {"mean_bonds_Å": {"relaxed_crystal": {"Ir–C": 2.205}, "gas": {"Ir–C": 2.201}}, "crystal": {"density_g_per_cm3": 2.517, "short_contacts_between_molecules_Å": {"C···H": 2.63, "H···H": 2.13, "C···C": 3.5, "Ir···C": 4.02}, "space_group": "C2/c", "hall_symbol": "-C 2yc", "cell_Å_and_degrees": [35.228, 5.756, 24.388, 90.0, 131.757, 90.0], "fractional_sites": "Ir 0.6553 0.9674 0.2032; Ir 0.0611 0.9782 0.3953; C 0.7255 0.7219 0.3855; C 0.7121 0.9741 0.3562; C 0.6983 0.6115 0.3094; C 0.7286 0.9839 0.3114; C 0.6543 0.9591 0.2899; C 0.7198 0.7536 0.2815; C 0.6456 0.7293 0.2601; C 0.6540 0.0515 0.1127; C 0.6461 0.2686 0.1332; C 0.6119 0.8995 0.0843; C 0.6004 0.2505 0.1200; C 0.5795 0.0214 0.0913; C 0.1809 0.7732 0.4537; C 0.1325 0.8751 0.3805; C 0.1605 0.7923 0.4932; C 0.1234 0.0975 0.4057; C 0.0899 0.7292 0.3662; C 0.1411 0.0447 0.4772; C 0.1078 0.6762 0.4381; C 0.0020 0.2696 0.3417; C 0.0217 0.2319 0.4150; C 0.9778 0.0617 0.3004; C 0.0093 0.9998 0.4193; C 0.9832 0.8914 0.3487; H 0.7083 0.6710 0.4085; H 0.7668 0.6885 0.4262; H 0.7252 0.1162 0.3952; H 0.6984 0.4220 0.3048; H 0.7560 0.1098 0.3218; H 0.1261 0.5660 0.2837; H 0.7397 0.6761 0.2659; H 0.1097 0.1346 0.2278; H 0.6855 0.0140 0.1155; H 0.6710 0.4197 0.1560; H 0.6051 0.7289 0.0600; H 0.5846 0.3853 0.1310; H 0.5444 0.9547 0.0754; H 0.1884 0.5917 0.4486; H 0.2149 0.8813 0.4792; H 0.1317 0.8952 0.3350; H 0.1854 0.7354 0.5507; H 0.1199 0.2706 0.3845; H 0.0627 0.6252 0.3165; H 0.1532 0.1702 0.5197; H 0.0965 0.5260 0.4516; H 0.0061 0.4291 0.3220; H 0.0424 0.3581 0.4596; H 0.9598 0.0361 0.2433; H 0.0177 0.9206 0.4668; H 0.9671 0.7171 0.3331"}, "gas": {"Ir(nbd)(C5H5)": {"search": "The learned potential OrbMol-v2 relaxed 16 shaken starts, with any groups turned, and no other isomer tried. DFT relaxed the shape that it has in the crystal's start, and the potential's lowest. They ended within 0.3 kJ/mol. One ring was then turned halfway to its next atom and it was relaxed again, which gained under 0.3 kJ/mol, if anything.", "ligand_atoms_at_bonding_distance": "Ir has 9 C", "dipole_D": 0.27, "structure_Å": "Ir 0.146 0.143 0.110; C -2.151 -2.117 -1.567; C -1.602 -2.051 -0.123; C -1.371 -0.872 -2.046; C -0.082 -1.922 -0.347; C -1.848 -0.579 0.264; C 0.064 -1.172 -1.571; C -1.701 0.171 -0.960; C 2.023 1.457 -0.031; C 2.181 0.442 0.977; C 0.932 2.286 0.346; C 1.203 0.669 2.007; C 0.405 1.792 1.591; H -3.245 -1.983 -1.616; H -1.857 -3.039 -2.096; H -1.933 -2.812 0.594; H -1.490 -0.554 -3.089; H 0.651 -2.619 0.063; H -2.436 -0.272 1.131; H 0.929 -1.201 -2.236; H -2.152 1.142 -1.170; H 2.620 1.557 -0.934; H 2.947 -0.331 0.983; H 0.547 3.133 -0.217; H 1.103 0.115 2.936; H -0.420 2.229 2.148"}}}, "run_times": ["r²SCAN single point on a molecule, to choose its spin, in VASP (26 atoms): 64 s on 16 vCPUs (AMD EPYC).", "rev-vdW-DF2 relaxation of a crystal and its cell in VASP (208 atoms): 2,817 s on 32 vCPUs (AMD EPYC).", "single points on a crystal, up to r²SCAN+rVV10, in VASP (208 atoms): 1,181 s on 32 vCPUs (AMD EPYC).", "single points on a crystal, up to PBE0, in VASP (208 atoms): 5,796 s on 32 vCPUs (AMD EPYC).", "rev-vdW-DF2 single point on a molecule in its crystal's shape, in VASP, 2 runs (26 atoms): 55 to 95 s each on 16 vCPUs (Intel Xeon).", "a search of a molecule's shapes, with the learned potential OrbMol-v2 (26 atoms): 41 s on 8 vCPUs (AMD EPYC).", "rev-vdW-DF2 relaxation of a molecule in VASP, 3 runs (26 atoms): 490 to 708 s each on 16 vCPUs (AMD EPYC).", "single points on a molecule, up to r²SCAN+rVV10, in VASP (26 atoms): 200 s on 16 vCPUs (AMD EPYC).", "single points on a molecule, up to PBE0, in VASP (26 atoms): 103 s on 16 vCPUs (AMD EPYC)."]}